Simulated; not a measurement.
{"formula": "Sr6N2Te3", "space_group": "R-3c", "property": "band gap under pressure", "method": {"name": "r²SCAN+rVV10, from cells of slightly less and more volume with the shape and atoms relaxed, at 0 K", "program": "dft", "known_error": "In our tests of r²SCAN on nine mostly stiff crystals without moments, the gap's dE/d ln V was on average 1.0 eV from the measured one and its dE/dP 7 meV per GPa, though a soft crystal's error per GPa can be many times that."}, "notes": ["The slopes leave out spin–orbit coupling, which can change them.", "The remaining notes are on the crystal's structure and ground state.", "The gap in r²SCAN+rVV10 is typically 20 to 30% too narrow, by our tests."], "values": {"gap_slope_with_pressure_meV_per_GPa": 69.3, "gap_slope_with_log_volume_eV": -3.0, "least_direct_gap_slope_with_log_volume_eV": -3.0, "hydrostatic_bulk_modulus_GPa": 43.4}, "structure": {"cell": {"a": 12.637, "c": 13.842}, "sites": [["Sr", "36f", 0.0253, 0.1638, 0.3807], ["N", "6a", 0, 0, 0.25], ["N", "6b", 0, 0, 0], ["Te", "18e", 0.3799, 0, 0.25]], "relaxed_in": "r²SCAN+rVV10", "starting_structure": "a guess, made by putting other elements into another crystal's structure, and relaxing or resizing it with learned potentials"}, "ground_state": {"method": "r²SCAN+rVV10", "program": "dft", "energy_above_hull_meV_per_atom": 0, "band_gap_eV": 2.07, "band_gap_with_spin_orbit_eV": 2.05, "magnetic_order": "none"}, "notes_on_the_results": {"notes": ["With 2% less and more volume (steps of 0.02 in ln V), and the shape and atoms relaxed, the pressure changes by +0.90 and −0.83 GPa, which is a bulk modulus of 43.4 GPa. Each 1% of volume changes a by 0.35% and c by 0.30%.", "The r²SCAN+rVV10 gap changes by +60 meV when squeezed and by −60 meV when stretched, so dE/d ln V is −3.00 eV and dE/dP is 69.3 meV per GPa.", "The gap stays direct, so the least direct gap has nearly the same slope."]}, "run_times": {"this_property": ["r²SCAN+rVV10 relaxation in a fixed cell, 5 runs (22 atoms, 80 k-points): from 15 s (1 step) to 30 s (3 steps) on 16 vCPUs, summing to 1.9 min.", "r²SCAN+rVV10 single point with band energies, 3 runs (22 atoms, 3×3×3 k-mesh, bands at 24 k-points): 9 to 24 s each on 16 vCPUs, summing to 47 s.", "Together these used 42 vCPU-minutes."]}}